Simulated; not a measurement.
{"formula": "Mg2MnO2(BO3)", "space_group": "Pbam", "property": "refractive index and optical absorption", "method": {"name": "r²SCAN+U by independent particles, moved to HSE06's gap, without excitons, local fields, phonons or spin–orbit coupling", "program": "dft", "known_error": "We have no test on magnets, and in our tests on 54 other crystals with direct gaps over 1.2 eV, it missed the refractive index measured below the gap by 3% on average."}, "notes": ["The onsets share the error of HSE06's gap. In our tests on 44 magnetic insulators of 3d metals, HSE06 missed the measured gap, mostly an edge of absorption, by 0.7 eV on average, and was usually too wide.", "The remaining notes are on the crystal's structure and ground state.", "In our tests on oxides, the gap in r²SCAN with a U missed measured ones by 0.5 eV on average, and was about as often too wide as too narrow.", "r²SCAN+U can choose the wrong magnetic order, or give one to a crystal that really has none."], "caution": "Some of these results are doubtful; see the notes after them.", "structure": {"cell": {"a": 9.148, "b": 12.634, "c": 2.953}, "sites": [["Mg", "2a", 0, 0, 0], ["Mg", "2d", 0, 0.5, 0.5], ["Mg", "4g", 0.006, 0.2798, 0], ["Mn", "4h", 0.2424, 0.115, 0.5], ["B", "4h", 0.2198, 0.8598, 0.5], ["O", "4g", 0.1136, 0.1422, 0], ["O", "4g", 0.1184, 0.5787, 0], ["O", "4h", 0.1286, 0.3579, 0.5], ["O", "4h", 0.1411, 0.7662, 0.5], ["O", "4h", 0.1442, 0.954, 0.5]], "relaxed_in": "r²SCAN+U (U = 1.7 eV on Mn)", "starting_structure": "a guess, made by putting other elements into another crystal's structure, and relaxing or resizing it with learned potentials"}, "values": {"refractive_index_at_long_wavelengths": 1.83, "electronic_permittivity": 3.33, "refractive_index_at_589_nm": 1.87, "refractive_index_at_589_nm_by_polarisation": {"along a": 1.88, "along b": 1.76, "along c": 1.96}, "birefringence_at_long_wavelengths": 0.167, "birefringence_at_589_nm": 0.196, "abbe_number": 22, "onset_of_direct_absorption_at_1_per_μm_eV": 2.94, "onset_above_band_gap_eV": 0.02, "onset_of_direct_absorption_at_10_per_μm_eV": 4.88, "direct_absorption_at_589_nm_per_μm": 0, "efficiency_of_an_ideal_solar_cell_0.5_μm_thick_by_direct_absorption_percent": 4.6}, "measured": ["Measured: refractive index 1.99 (fredrikssonite, at 589 nm, greatest principal value).", "Measured: refractive index 1.82 (fredrikssonite, at 589 nm, least principal value).", "Measured: refractive index 1.86 (fredrikssonite, at 589 nm, middle principal value)."], "ground_state": {"method": "r²SCAN+U", "program": "dft", "energy_above_hull_meV_per_atom": 0, "magnetic_order": "antiferromagnetic"}, "notes_on_the_results": {"notes": ["Every transition is moved up by 1.53 eV, which makes the least direct gap 2.92 eV, as in HSE06. That is also its band gap.", "The transition across r²SCAN+U's least direct gap is weak: its Kane energy 2|p|²/m is 0.05 eV, as a mean over polarisations (0.09 along a, 0.04 along b and 0.03 along c). Several states lie at each end, and the Kane energy is summed over those at one end. The first transition at that point whose mean Kane energy is 1 eV or more lies 2.56 eV higher.", "The polarisations' onsets lie close together: their spread, from where one reaches 1 per μm to where all do, is 0.02 eV.", "Up to 10 eV, the mean ε₂, smoothed, has peaks of 0.43 at 3.2 eV, 2.2 at 5.3 eV, 2.2 at 6.4 eV and 3.3 at 7.8 eV.", "Sunlight (AM1.5G) offers 2.3 mA/cm² above the band gap of 2.92 eV, of which a film 500 nm thick on a mirror, with no reflection at its front, absorbs 1.9. With only the radiative loss of a perfect absorber with that gap, a film's efficiency would be 4.6%. That is as uncertain as the absorption near the edge.", "The shift exceeds the gap that it corrects, so the strength of the absorption near the edge is uncertain. Where that absorption is strong, the index is uncertain too, even at long wavelengths. In a magnet one shift for all transitions is crude, and those within an ion's own shell, which colour many such crystals, are missing."]}, "run_times": {"this_property": ["HSE06 single point with band energies (72 atoms, 8 k-points, bands at 4 k-points, spin-polarised): 1.9 min on 32 vCPUs (AMD EPYC).", "r²SCAN+U single point with independent-particle optics, 2 runs (72 atoms, 60 k-points, spin-polarised): 2.9 min (1 k-point for the optics, 126 empty bands) and 68 min (209 empty bands) on 16 vCPUs (AMD EPYC).", "Together these used 20 vCPU-hours."]}}